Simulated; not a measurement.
{"reaction": "NbF4(NHMe) → NbF4 + NHMe", "what": "Loss of NHMe from tetrafluoro(methylamido)niobium as a radical, in the gas", "ligands": {"NHMe": "methylamido"}, "about": "Each species is calculated as one uncharged molecule in vacuum, in its lowest form found, whatever its form in a real solid, liquid or vapour. Molecules are chosen to fill series, and some have never been made.", "series": ["Loss of X from NbF4X as a radical, in the gas"], "method": {"program": "The DFT code, in Gaussian basis sets, with all electrons and scalar relativity (X2C).", "structures": "Shapes, conformers and spins were searched with the learned potential OrbMol-v2. The lowest few of each spin were then relaxed in PBE0-D3(BJ), which also gave the harmonic vibrations. That used x2c-TZVPPall on C and H, and the energies' basis on other atoms.", "energies": "Single points on those structures, each with a search for lower electronic states, in x2c-TZVPPall (quadruple zeta from K on) with added diffuse functions, and with no counterpoise correction. Open shells are unrestricted, and so is a singlet where that lowers it. Each species has the spin that is lowest in ωB97M-V, which is the main method. ωB97M(2) is a double hybrid. Its second-order term can fail badly for a partly filled d shell, above all in the first row.", "CCSD(T)": "On restricted Hartree–Fock orbitals, in x2c-TZVPPall, plus MP2's change on going to x2c-QZVPPall with added diffuse functions. Hf to Hg instead have cc-pwCVTZ-PP and cc-pwCVQZ-PP, with core potentials. The valence is correlated, with any shells just under it, and the rest is frozen. It isn't extrapolated to a complete basis.", "thermal_terms": "An ideal gas at 1 bar, of rigid rotors with PBE0-D3(BJ)'s unscaled harmonic vibrations. The entropy of modes under about 100 cm⁻¹ is damped by Grimme's formula. Only one conformer counts, so entropies and free energies of floppy molecules are rough. All the methods share these terms, and the spin–orbit shift.", "charges_and_bond_orders": "Intrinsic charges and spin populations come from the DFT code's own form of intrinsic atomic orbitals, and bond orders are Wiberg–Mayer indices in similar orbitals.", "spin_orbit_coupling": "Its shift is that of self-consistent two-component PBE0, in a triple-zeta basis with spin–orbit core potentials on heavy atoms. A light degenerate radical has its first-order lowering instead, and a free F, Cl or Br atom has its hydride's shift plus that lowering (an atom's from the DFT code's built-in PBE atom)."}, "check_against_measurements": "This reaction counts as unchecked, as the check had too few cases like it. On 30 measured transition metals' bond enthalpies (nearly all to F, Cl or methyl, and none of them to Zr or Hf), ωB97M-V is off by a mean of 18 kJ/mol (4.8%), and passes the marks that were set beforehand.", "check_of_the_search": "Of 139 random reactions that were searched again, with 2.5 times the effort and other random starts, 0 of 263 species and 2 of 32 saddles came out over 4 kJ/mol lower. The largest fall in a barrier was 41 kJ/mol (13%). The reaction enthalpies moved by a mean of 0.1 kJ/mol (0.04%). That leaves out 1 whose repeat hadn't ended.", "products_less_reactants": {"enthalpy_at_298_K_kJ_per_mol": {"ωB97M-V": 316.8, "PBE0-D3(BJ)": 313.1, "r²SCAN-D4": 322.2, "ωB97M(2)": 331.4, "CCSD(T)": 330.9}, "agreement": "The 5 values agree on its sign. They span 18 kJ/mol, or 6% of ωB97M-V's.", "its_parts_kJ_per_mol": {"ωB97M-V electronic energy": 330.2, "spin–orbit shift": -0.2, "PBE0-D3(BJ) zero-point energy": -16.1, "heating to 298 K": 3.0}, "PBE0-D3(BJ)_entropy_at_298_K_J_per_mol_K": 179, "ωB97M-V_Gibbs_energy_at_1_bar_kJ_per_mol": {"298 K": 263, "500 K": 226, "700 K": 190}, "D3(BJ)_dispersion's_part_of_PBE0's_value_kJ_per_mol": 9.2}, "the_broken_bond_in_PBE0-D3(BJ)": {"ligand": "NHMe", "distances_Å": {"Nb–N": 1.931}, "bond_order": 1.14, "relaxed_force_constant_N_per_m": 397, "ligand's_intrinsic_charge_e": -0.16, "ligand's_Bader_charge_e": -0.36, "electronic_energy_to_part_the_unrelaxed_fragments_kJ_per_mol": 384, "their_relaxation_afterwards_kJ_per_mol": {"the rest": -53, "the ligand": -4}}, "ceilings_on_the_rate": {"method": "A rough ceiling, as no path was searched: the equilibrium constant, times the rate at which the two products would rejoin if every collision of hard spheres 5 Å across did so, and at most kT/h. A barrier to rejoining, a change of spin or the need to line up makes the real rate lower, perhaps by powers of ten. It's the forward rate alone, in the high-pressure limit, so a small molecule at a reactor's pressure can be far slower, and a surface far faster. The rates aren't checked against measurements, and an error of 10 kJ/mol changes one 8-fold at 300 °C. The methods share their entropies, whose error can be tenfold too, and isn't in the spread.", "200 °C": {"log10_of_the_rate_per_s": {"ωB97M-V": -15.7, "PBE0-D3(BJ)": -15.3, "r²SCAN-D4": -16.3, "ωB97M(2)": -17.3, "CCSD(T)": -17.2}, "spread_across_methods_in_powers_of_ten": 2.0, "in_ωB97M-V": {"set_by": "the products' parting", "ΔH_kJ_per_mol": 315, "log10_of_the_prefactor_of_exp(−ΔH/RT)_per_s": 19.2}}, "300 °C": {"log10_of_the_rate_per_s": {"ωB97M-V": -9.6, "PBE0-D3(BJ)": -9.3, "r²SCAN-D4": -10.1, "ωB97M(2)": -10.9, "CCSD(T)": -10.9}, "spread_across_methods_in_powers_of_ten": 1.7, "in_ωB97M-V": {"set_by": "the products' parting", "ΔH_kJ_per_mol": 314, "log10_of_the_prefactor_of_exp(−ΔH/RT)_per_s": 19.1}}, "400 °C": {"log10_of_the_rate_per_s": {"ωB97M-V": -5.3, "PBE0-D3(BJ)": -5.0, "r²SCAN-D4": -5.8, "ωB97M(2)": -6.5, "CCSD(T)": -6.4}, "spread_across_methods_in_powers_of_ten": 1.4, "in_ωB97M-V": {"set_by": "the products' parting", "ΔH_kJ_per_mol": 313, "log10_of_the_prefactor_of_exp(−ΔH/RT)_per_s": 19.0}}}, "species": [{"species": "NbF4(NHMe)", "name": "tetrafluoro(methylamido)niobium", "formula": "CH4F4NNb", "spin": "singlet", "starts_relaxed": {"by the learned potential": 24, "by DFT, until clearly higher": 1}, "in_PBE0-D3(BJ)": {"bonds_to_the_centre": [{"ligand": "F", "count": 2, "distances_Å": {"Nb–F": 1.858}, "bond_order": 0.79, "relaxed_force_constant_N_per_m": 422, "ligand's_intrinsic_charge_e": -0.47}, {"ligand": "F", "count": 2, "distances_Å": {"Nb–F": 1.874}, "bond_order": 0.79, "relaxed_force_constant_N_per_m": 401, "ligand's_intrinsic_charge_e": -0.48}, {"ligand": "NHMe", "count": 1, "distances_Å": {"Nb–N": 1.931}, "bond_order": 1.14, "relaxed_force_constant_N_per_m": 397, "ligand's_intrinsic_charge_e": -0.16}], "angles_degrees": {"F–Nb–F": [92, 124, 173], "F–Nb–N": [86, 87, 118]}, "centre's_charge_e": {"intrinsic": 2.06, "Bader": 2.98}, "dipole_moment_D": 3.02, "highest_filled_level_eV": -8.24, "orbital_gap_eV": 5.33, "zero_point_energy_kJ_per_mol": 166.3, "entropy_at_298_K_J_per_mol_K": 402, "strongest_harmonic_infrared_bands_[cm⁻¹,km/mol]": [[656, 155], [679, 321], [690, 77], [709, 234], [1140, 104]], "atoms_Å": "Nb 0.000 0.000 0.000; F -1.291 1.249 -0.472; F -1.267 -1.380 0.054; F 1.370 1.253 -0.229; F 0.536 -0.344 1.745; C 2.013 -0.779 -2.231; N 0.837 -1.011 -1.417; H 2.744 -1.581 -2.096; H 1.748 -0.726 -3.290; H 2.478 0.161 -1.945; H 0.359 -1.875 -1.638"}}, {"species": "NbF4", "name": "niobium tetrafluoride", "formula": "F4Nb", "spin": "doublet", "⟨S²⟩_in_ωB97M-V": 0.751, "starts_relaxed": {"by the learned potential": 16, "by DFT, until clearly higher": 6}, "in_PBE0-D3(BJ)": {"bonds_to_the_centre": [{"ligand": "F", "count": 4, "distances_Å": {"Nb–F": 1.856}, "bond_order": 0.85, "relaxed_force_constant_N_per_m": 442, "ligand's_intrinsic_charge_e": -0.47}], "angles_degrees": {"F–Nb–F": [100, 130]}, "centre's_charge_e": {"intrinsic": 1.89, "Bader": 2.62}, "centre's_intrinsic_spin_population": 0.93, "dipole_moment_D": 0.0, "highest_filled_level_eV": -6.53, "orbital_gap_eV": 3.97, "zero_point_energy_kJ_per_mol": 21.6, "entropy_at_298_K_J_per_mol_K": 336, "strongest_harmonic_infrared_bands_[cm⁻¹,km/mol]": [[164, 59], [657, 118], [711, 485]], "atoms_Å": "Nb 0.000 0.000 0.000; F 0.040 1.350 -1.274; F -0.853 -0.076 1.647; F 1.773 0.017 0.551; F -0.960 -1.292 -0.924"}}, {"species": "NHMe", "name": "methylaminyl radical", "formula": "CH4N", "smiles": "C[NH]", "spin": "doublet", "⟨S²⟩_in_ωB97M-V": 0.754}], "run_times": ["search over shapes, conformers and spins, with the learned potential OrbMol-v2, 3 runs (5 to 11 atoms): 15 to 35 s each on 4 vCPUs (AMD EPYC, Intel Xeon).", "PBE0-D3(BJ) relaxations and vibrations, in the DFT code, 3 runs (5 to 11 atoms): 23 to 573 s each on 4 vCPUs (AMD EPYC).", "single points in four functionals, with PBE0's charges and bond orders, in the DFT code, 3 runs (5 to 11 atoms): 20 to 121 s each on 4 vCPUs (AMD EPYC).", "PBE0 single points without and with spin–orbit coupling, in the DFT code, 3 runs (5 to 11 atoms): 8 to 21 s each on 4 vCPUs (AMD EPYC).", "CCSD(T) in a triple-zeta basis, and MP2 in a quadruple-zeta one, in the DFT code (11 atoms): 138 s on 16 vCPUs (Intel Xeon).", "CCSD(T) in a triple-zeta basis, and MP2 in a quadruple-zeta one, in the DFT code (5 atoms): 115 s on 8 vCPUs (AMD EPYC).", "CCSD(T) in a triple-zeta basis, and MP2 in a quadruple-zeta one, in the DFT code (6 atoms): 11 s on 4 vCPUs (AMD EPYC).", "PBE0-D3(BJ) single points of the two unrelaxed fragments, in the DFT code (5 atoms): 12 s on 4 vCPUs (AMD EPYC)."]}